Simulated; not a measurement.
{"material": "amorphous SiO₂/largely crystalline HfO₂ with an oxide layer of 75% Ac and 25% Sr", "family": "dipole layers between amorphous silica and largely crystalline hafnia", "design": {"dopant": "Ac", "codopant": "Sr", "share": 25}, "added_cations_1e14_per_cm2": {"Ac": 5.44, "Sr": 1.81}, "method": "Learned potentials made this structure. NEP89 quenched the two films, and PET-MAD relaxed them, and then, with every mass set to 25 u, melted the middle of the stack at 5000 K, held it at 3200 K for 4.5 ps, cooled it to 1400 K in 9 ps and then to 100 K, and relaxed it. r²SCAN at 500 eV (PAW, Γ point, dipole correction) then relaxed it for up to 12 steps, towards 0.12 eV/Å. Atoms tagged 0 stayed where the potentials put them, and those tagged 2 moved as one body. The undoped stacks' and crystalline oxides' values were calculated beforehand in the DFT code, with the same PAW files. A threshold shift is the vacuum step of a blank, which is the same stack with a layer of HfO₂, less this stack's.", "check_against_measurements": "This method missed its check: for six elements, differences between mean shifts were 0.32 V off, where 0.25 was allowed and predicting no change gives 0.44. That supports a large change's direction, and not its size. The other quantities are unchecked. No measured shift was compared for Ac. Measured with Sr alone, in other stacks: the most negative of five caps of unknown dose (Kirsch et al., Applied Physics Letters, 2008), whose shifts were 0.25 to 0.6 V in size (Sivasubramani et al., VLSI Symposium 2007).", "limits": "There is no silicon channel, gate metal or fixed charge, and the layer was put at the interface by hand. The potentials have no explicit long-range electrostatics. PET-MAD's energies favour large dipoles more than r²SCAN's do, so it probably exaggerates differences between layers. The slab's free faces can set its gap. The melt's height is fixed by an assumed volume for each oxide, which the added thickness mostly repeats.", "note": "This is one small glass. Its step scatters from glass to glass by 0.6 to 1.2 V, depending on the layer, so only the mean of many is a prediction. A state's shares are as the DFT code divides it among the atoms, and another division would give other shares.", "zero_of_the_shifts": "The blank only adds HfO₂ to HfO₂, which should shift nothing, yet its vacuum step lies 0.26 ± 0.05 V from that of the stack with no layer, for an unknown cause. So the zero of these shifts is unsure by about that much, and those from the blank were mostly more negative than the measured ones.", "threshold_shift_of_all_cells_V": {"mean": -0.721, "standard_error": 0.079, "cells": 128, "mean_from_the_stack_with_no_layer": -0.456}, "r2SCAN": {"vacuum_step_hafnia_less_silica_eV": -0.372, "slab_gap_eV": 4.298, "highest_filled_state_shares": {"O": 0.93, "Si": 0.02, "Hf": 0.0, "Ac": 0.03, "Sr": 0.01}, "lowest_empty_state_shares": {"O": 0.63, "Si": 0.05, "Hf": 0.09, "Ac": 0.18, "Sr": 0.05}, "threshold_shift_V": -1.251, "largest_force_left_eV_per_angstrom": 0.104, "dopants": {"Ac": {"effective_coordination_number": 5.5, "oxygen_bond_angstrom": 2.53, "share_of_its_oxygens_on_Si": 0.5, "share_of_its_oxygens_on_Hf": 0.57}, "Sr": {"effective_coordination_number": 6.02, "oxygen_bond_angstrom": 2.551, "share_of_its_oxygens_on_Si": 0.42, "share_of_its_oxygens_on_Hf": 0.58}}, "Si_O_Si_bridges": 42, "oxygens_on_one_Si": 12, "O_O_bonds": 0}, "structure_from_the_learned_potentials": {"cell_angstrom": [10.5, 10.5, 30.0], "elements": "O Si O Si O O O Si Si Si Si O O O O O O O Si O O O O O O O O Si Si O O O Si Si Si Si O O O O O Si O Si Si O O Si O O O Si Si Si O O Si O O O O O O O O O O Si Si O O Si O O O O Hf O Hf O Hf O O O O O O O Hf O O O O Hf O Hf Hf Hf Hf Hf O O O O O O O O Hf Hf O O O O O O O O Hf Hf O O Hf O Hf O O Hf O Hf O Hf O O Hf O Hf O Hf Hf O Hf O O O Ac O O O O O O O Sr Ac Ac Ac Ac Ac O O Sr O", "tags": "1110001101110111100011001101110100101100111100011110000000010000010000011221121111111212211212212211222212111121112221121222222221121121221211221111111111111111111", "positions_angstrom": [[7.643, 5.191, 13.412], [4.118, 4.466, 13.216], [7.882, 2.643, 12.796], [8.991, 2.382, 6.536], [5.299, 9.043, 7.435], [9.316, 6.219, 5.45], [5.05, 3.686, 12.12], [8.513, 1.307, 12.067], [4.609, 7.704, 8.018], [1.644, 4.972, 11.469], [7.68, 3.657, 14.047], [2.06, 0.083, 10.865], [9.418, 9.768, 7.798], [10.032, 1.133, 12.542], [6.962, 5.425, 9.707], [3.03, 5.331, 12.298], [4.351, 5.158, 9.754], [3.86, 3.095, 8.323], [1.38, 1.75, 6.895], [6.755, 5.609, 5.442], [0.738, 3.974, 12.261], [5.033, 7.586, 9.604], [10.026, 8.776, 5.449], [5.055, 3.831, 6.184], [6.42, 3.435, 14.999], [8.34, 1.436, 10.417], [8.08, 2.36, 7.89], [5.577, 6.093, 10.167], [10.039, 6.942, 10.989], [8.776, 7.146, 12.021], [10.437, 7.407, 7.648], [9.069, 3.634, 14.977], [5.292, 5.45, 6.116], [2.692, 6.386, 6.467], [2.726, 1.023, 9.696], [8.342, 5.941, 9.076], [6.032, 6.535, 11.676], [9.62, 5.697, 10.008], [0.071, 2.704, 6.808], [8.96, 0.892, 5.832], [1.933, 4.507, 9.94], [5.006, 2.394, 11.098], [0.94, 6.486, 11.622], [2.408, 9.91, 12.368], [9.948, 10.167, 6.299], [8.339, 5.241, 7.635], [8.464, 3.611, 5.617], [7.314, 1.733, 9.204], [7.774, 10.446, 12.536], [3.73, 9.01, 12.241], [6.08, 2.612, 9.837], [4.161, 2.634, 6.801], [5.199, 0.071, 7.95], [8.218, 5.172, 6.016], [0.951, 0.298, 6.297], [2.693, 2.35, 6.13], [10.4, 7.28, 6.017], [2.547, 5.174, 7.56], [3.906, 0.121, 8.928], [10.262, 8.339, 10.14], [8.208, 7.57, 8.917], [5.4, 6.366, 7.483], [3.919, 6.022, 5.433], [6.625, 0.3, 8.658], [1.715, 1.569, 8.458], [3.446, 2.228, 10.556], [4.995, 1.237, 6.824], [9.597, 8.398, 8.647], [3.162, 4.442, 8.888], [3.12, 7.67, 7.361], [1.366, 6.71, 5.615], [7.342, 6.585, 12.71], [0.779, 7.177, 18.607], [1.858, 9.663, 24.563], [1.859, 6.165, 24.567], [3.009, 5.767, 16.573], [4.18, 4.246, 20.382], [1.856, 2.663, 24.563], [9.875, 0.92, 20.412], [0.363, 6.11, 20.95], [2.191, 1.516, 18.396], [3.096, 2.539, 20.011], [2.889, 5.518, 19.553], [5.441, 4.283, 18.702], [3.643, 8.593, 15.328], [4.263, 4.416, 22.554], [8.375, 8.52, 15.986], [9.513, 4.421, 22.552], [3.009, 7.914, 24.139], [2.833, 0.879, 16.609], [5.594, 2.652, 20.91], [9.516, 7.913, 22.554], [0.305, 1.069, 18.632], [3.005, 0.914, 24.136], [6.784, 0.916, 22.75], [1.636, 5.332, 17.938], [0.423, 9.663, 23.034], [5.674, 6.165, 23.038], [10.044, 7.846, 20.152], [8.973, 4.371, 16.894], [9.51, 0.92, 22.551], [1.538, 4.416, 22.749], [9.549, 9.667, 24.502], [9.547, 2.668, 24.503], [9.363, 8.859, 18.538], [9.551, 6.165, 24.509], [5.291, 1.409, 18.578], [0.861, 8.423, 15.855], [9.922, 7.686, 16.958], [6.721, 5.966, 19.193], [6.788, 4.416, 22.748], [10.246, 4.382, 18.522], [0.023, 5.762, 16.375], [2.999, 10.389, 19.464], [4.259, 0.915, 22.553], [7.11, 6.165, 24.566], [4.3, 9.666, 24.511], [0.009, 2.759, 20.894], [6.855, 2.518, 19.117], [8.255, 0.916, 24.135], [5.347, 9.664, 20.88], [4.3, 6.163, 24.507], [8.259, 7.914, 24.138], [1.543, 7.914, 22.747], [3.006, 4.413, 24.137], [7.107, 2.667, 24.564], [6.79, 7.914, 22.749], [5.67, 2.666, 23.037], [7.109, 9.664, 24.564], [4.48, 0.879, 20.378], [2.53, 0.58, 13.555], [5.671, 9.664, 23.038], [2.177, 3.379, 17.537], [7.652, 5.797, 17.222], [0.42, 2.666, 23.034], [8.471, 6.583, 20.006], [8.257, 4.416, 24.137], [1.534, 0.914, 22.747], [9.62, 4.588, 20.447], [0.422, 6.166, 23.038], [5.425, 6.017, 20.802], [2.092, 10.065, 15.323], [4.265, 7.921, 22.556], [4.297, 2.665, 24.506], [4.699, 5.607, 14.246], [0.836, 2.459, 13.984], [0.25, 0.485, 15.388], [6.901, 7.814, 13.637], [8.092, 1.041, 19.682], [5.582, 7.388, 18.343], [5.356, 1.031, 11.803], [1.322, 8.964, 13.175], [7.758, 4.17, 19.908], [8.944, 0.393, 17.132], [2.332, 6.845, 14.46], [4.406, 3.566, 16.313], [3.839, 7.982, 20.006], [5.89, 9.361, 11.576], [5.93, 7.476, 15.852], [0.212, 9.636, 20.905], [3.25, 3.476, 14.171], [9.47, 9.336, 13.8], [7.972, 2.714, 17.452]]}, "structure_after_r2SCAN": {"cell_angstrom": [10.5, 10.5, 30.0], "elements": "O Si O Si O O O Si Si Si Si O O O O O O O Si O O O O O O O O Si Si O O O Si Si Si Si O O O O O Si O Si Si O O Si O O O Si Si Si O O Si O O O O O O O O O O Si Si O O Si O O O O Hf O Hf O Hf O O O O O O O Hf O O O O Hf O Hf Hf Hf Hf Hf O O O O O O O O Hf Hf O O O O O O O O Hf Hf O O Hf O Hf O O Hf O Hf O Hf O O Hf O Hf O Hf Hf O Hf O O O Ac O O O O O O O Sr Ac Ac Ac Ac Ac O O Sr O", "tags": "1110001101110111100011001101110100101100111100011110000000010000010000011221121111111212211212212211222212111121112221121222222221121121221211221111111111111111111", "positions_angstrom": [[7.689, 5.161, 13.361], [4.158, 4.422, 13.125], [7.933, 2.64, 12.602], [8.991, 2.382, 6.536], [5.299, 9.043, 7.435], [9.316, 6.219, 5.45], [5.105, 3.688, 12.022], [8.571, 1.265, 11.975], [4.609, 7.704, 8.018], [1.644, 4.94, 11.434], [7.725, 3.587, 13.895], [1.994, 0.057, 10.789], [9.418, 9.768, 7.798], [10.089, 1.075, 12.437], [6.954, 5.41, 9.669], [3.057, 5.272, 12.208], [4.341, 5.168, 9.736], [3.86, 3.095, 8.323], [1.38, 1.75, 6.895], [6.755, 5.609, 5.442], [0.703, 4.013, 12.262], [5.04, 7.574, 9.594], [10.026, 8.776, 5.449], [5.055, 3.831, 6.184], [6.462, 3.302, 14.818], [8.399, 1.377, 10.331], [8.08, 2.36, 7.89], [5.58, 6.082, 10.154], [10.079, 6.922, 10.958], [8.823, 7.113, 11.992], [10.437, 7.407, 7.648], [9.11, 3.516, 14.814], [5.292, 5.45, 6.116], [2.692, 6.386, 6.467], [2.718, 1.011, 9.688], [8.342, 5.941, 9.076], [6.068, 6.511, 11.645], [9.636, 5.688, 9.975], [0.071, 2.704, 6.808], [8.96, 0.892, 5.832], [1.917, 4.448, 9.91], [5.03, 2.354, 11.073], [0.999, 6.477, 11.539], [2.376, 9.822, 12.256], [9.948, 10.167, 6.299], [8.339, 5.241, 7.635], [8.464, 3.611, 5.617], [7.325, 1.714, 9.191], [7.82, 10.429, 12.478], [3.673, 8.92, 12.031], [6.093, 2.587, 9.806], [4.161, 2.634, 6.801], [5.199, 0.071, 7.95], [8.218, 5.172, 6.016], [0.951, 0.298, 6.297], [2.693, 2.35, 6.13], [10.4, 7.28, 6.017], [2.547, 5.174, 7.56], [3.906, 0.121, 8.928], [10.277, 8.334, 10.123], [8.208, 7.57, 8.917], [5.4, 6.366, 7.483], [3.919, 6.022, 5.433], [6.625, 0.3, 8.658], [1.715, 1.569, 8.458], [3.456, 2.199, 10.548], [4.995, 1.237, 6.824], [9.597, 8.398, 8.647], [3.162, 4.442, 8.888], [3.12, 7.67, 7.361], [1.366, 6.71, 5.615], [7.38, 6.555, 12.674], [0.853, 6.976, 18.467], [1.916, 9.394, 24.366], [1.917, 5.896, 24.37], [3.048, 5.583, 16.439], [4.244, 3.999, 20.196], [1.915, 2.394, 24.366], [9.931, 0.66, 20.217], [0.412, 5.839, 20.764], [2.241, 1.31, 18.236], [3.173, 2.288, 19.837], [2.943, 5.257, 19.391], [5.498, 4.038, 18.523], [3.668, 8.485, 15.192], [4.321, 4.146, 22.356], [8.475, 8.39, 15.867], [9.571, 4.152, 22.355], [3.067, 7.645, 23.941], [2.955, 0.764, 16.444], [5.665, 2.391, 20.717], [9.575, 7.644, 22.357], [0.369, 0.824, 18.458], [3.064, 0.644, 23.938], [6.842, 0.647, 22.553], [1.687, 5.123, 17.775], [0.481, 9.394, 22.836], [5.732, 5.896, 22.84], [10.088, 7.6, 19.994], [8.998, 4.206, 16.731], [9.568, 0.651, 22.354], [1.596, 4.146, 22.552], [9.608, 9.398, 24.304], [9.606, 2.398, 24.306], [9.41, 8.656, 18.426], [9.609, 5.896, 24.312], [5.39, 1.159, 18.363], [0.93, 8.309, 15.78], [9.992, 7.518, 16.827], [6.768, 5.736, 19.028], [6.846, 4.147, 22.55], [10.282, 4.167, 18.336], [0.063, 5.602, 16.21], [3.073, 10.162, 19.246], [4.318, 0.646, 22.356], [7.168, 5.896, 24.369], [4.358, 9.397, 24.314], [0.072, 2.497, 20.7], [6.923, 2.297, 18.926], [8.313, 0.646, 23.938], [5.41, 9.416, 20.697], [4.358, 5.893, 24.309], [8.318, 7.645, 23.94], [1.601, 7.645, 22.55], [3.064, 4.144, 23.94], [7.165, 2.398, 24.367], [6.848, 7.644, 22.552], [5.728, 2.397, 22.84], [7.167, 9.394, 24.367], [4.568, 0.618, 20.157], [2.57, 0.47, 13.445], [5.729, 9.395, 22.841], [2.204, 3.178, 17.404], [7.672, 5.604, 17.077], [0.478, 2.396, 22.837], [8.523, 6.336, 19.829], [8.316, 4.146, 23.94], [1.592, 0.645, 22.549], [9.669, 4.331, 20.254], [0.48, 5.897, 22.84], [5.474, 5.755, 20.64], [2.15, 9.943, 15.193], [4.323, 7.651, 22.359], [4.355, 2.395, 24.308], [4.744, 5.56, 14.131], [0.873, 2.376, 13.926], [0.308, 0.368, 15.296], [6.945, 7.807, 13.565], [8.152, 0.822, 19.501], [5.61, 7.156, 18.221], [5.374, 1.014, 11.806], [1.311, 8.878, 13.087], [7.801, 3.936, 19.752], [8.988, 0.193, 16.986], [2.31, 6.712, 14.356], [4.454, 3.28, 16.179], [3.835, 7.714, 19.84], [5.897, 9.314, 11.588], [5.902, 7.339, 15.765], [0.281, 9.386, 20.732], [3.278, 3.413, 14.038], [9.496, 9.285, 13.718], [8.027, 2.529, 17.266]]}, "run_times": ["melt and quench of 2 cells with the learned potential PET-MAD, 64 runs (163 atoms): 2,123 to 6,211 s each on 4 vCPUs (AMD EPYC, Intel Xeon).", "r²SCAN relaxation, 128 runs (163 atoms): 343 to 2,501 s each on 16 vCPUs (AMD EPYC, Intel Xeon).", "HSE06 single point, 4 runs (163 atoms): 776 to 2,224 s each on 16 vCPUs (AMD EPYC, Intel Xeon)."]}